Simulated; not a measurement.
{"formula": "Ca3Pt2Au", "space_group": "P4/mmm", "property": "relaxed structure and formation energy", "method": {"name": "r²SCAN", "program": "our DFT code", "known_error": "On alloys and other crystals with few anions or none in our tests, it missed measured formation enthalpies by 0.05 eV per atom and volumes by 1.5% on average. Its competing phases and elements may have used any of our builds. Put on one zero, their energies agreed within 0.13 meV per atom in nine of ten, but about one magnetic run in fifty ended in another state."}, "notes": ["A learned potential took the relaxation's first steps, and DFT finished it. No distortion of lower symmetry was looked for, except any that an order of spins or orbitals brings, so the crystal may be unstable against one.", "The values with spin–orbit coupling rest on a further run, with no atom moved. All the others leave it out. In our tests on six compounds, our DFT code and VASP differed by 0.01 eV per atom on average in the coupling's effect on the formation energy.", "The hull is built from a list of measured and predicted phases of these elements, in the same method. Most of those were relaxed by a learned potential and then loosely by DFT, which in a few left the potential's cell as it was.", "In our tests the cohesive energies of 22 transition metals missed by 0.4 eV per atom on average, and a compound carries its elements' errors in proportion.", "The states at the Fermi level are averaged over about 0.1 eV.", "A label such as Ca1 counts that element's sites, in the structure's order.", "The formation energy is relative to fcc Ca, fcc Pt and fcc Au.", "Our list of phases has no other structure of this formula, so none was compared."], "structure": {"cell": {"a": 3.517, "c": 10.55}, "sites": [["Ca", "1a", 0, 0, 0], ["Ca", "2g", 0, 0, 0.3201], ["Pt", "2h", 0.5, 0.5, 0.1624], ["Au", "1d", 0.5, 0.5, 0.5]], "relaxed_in": "r²SCAN", "before_relaxation": {"source": "a calculated one from the Alexandria database", "space_group": "P4/mmm", "cell": {"a": 3.529, "c": 10.752}, "sites": [["Ca", "1a", 0, 0, 0], ["Ca", "2g", 0, 0, 0.3175], ["Pt", "2h", 0.5, 0.5, 0.1619], ["Au", "1d", 0.5, 0.5, 0.5]]}}, "values": {"formation_energy_eV_per_atom": -0.913, "energy_above_hull_meV_per_atom": 33, "cohesive_energy_eV_per_atom": 4.42, "band_gap_eV": 0.0, "states_at_fermi_level_per_eV_per_atom": 0.3, "unenhanced_sommerfeld_coefficient_mJ_per_K2_per_mol_of_atoms": 0.72, "density_g_per_cm3": 9.0, "volume_Å3_per_atom": 21.75, "magnetic_order": "none", "formation_energy_with_spin_orbit_eV_per_atom": -0.864, "band_gap_with_spin_orbit_eV": 0.0, "states_at_fermi_level_with_spin_orbit_per_eV_per_atom": 0.34, "dimensions_of_bonding": 3, "is_polar": false, "nearest_neighbours_Å": {"Ca–Pt": 2.99, "Ca–Au": 3.13}, "neighbours": {"Ca1": "8 Pt at 3.02 Å and 6 Ca (2 at 3.38 and 4 at 3.52 Å)", "Ca2": "4 Pt at 2.99 Å, 4 Au at 3.13 Å and 5 Ca (1 at 3.38 and 4 at 3.52 Å)", "Pt": "8 Ca (4 at 2.99 and 4 at 3.02 Å), 5 Pt (1 at 3.43 and 4 at 3.52 Å) and 1 Au at 3.56 Å", "Au": "8 Ca at 3.13 Å, 4 Au at 3.52 Å and 2 Pt at 3.56 Å"}, "lowest_mixture_of_other_formulas": [{"formula": "Ca2PtAu", "space_group": "P2_1/m", "share_of_atoms": 0.667, "formation_energy_eV_per_atom": -0.933, "structure_is_from": "Alexandria"}, {"formula": "CaPt", "space_group": "P6_3/mmc", "share_of_atoms": 0.333, "formation_energy_eV_per_atom": -0.971, "structure_is_by_analogy": true}], "energy_above_that_mixture_meV_per_atom": 33}, "notes_on_the_results": {"notes": ["No lower state came from starting with parallel spins."]}, "run_times": {"relaxation_and_ground_state": ["The learned potential PET-MAD, first guess at the structure, which DFT may not use (6 atoms): 13 s on 4 vCPUs (AMD EPYC).", "Our DFT code, r²SCAN single point, 5 runs (6 atoms): from 7 s (256 k-points, light settings) to 13 s (726 k-points) on 4 vCPUs (AMD EPYC), summing to 50 s.", "Our DFT code, r²SCAN relaxation (6 atoms, 288 k-points, 4 steps): 13 s on 4 vCPUs (AMD EPYC).", "Our DFT code, r²SCAN relaxation (6 atoms, 726 k-points, 5 steps): 11 s on 16 vCPUs (AMD EPYC).", "Our DFT code, r²SCAN single point with band energies (6 atoms, 324 k-points, bands at 164 k-points): 13 s on 4 vCPUs (AMD EPYC).", "Our DFT code, r²SCAN single point with density of states (6 atoms, 128 k-points, 1,024-point k-mesh for the density of states): 12 s on 4 vCPUs (AMD EPYC).", "Our DFT code, r²SCAN+SOC single point with density of states (6 atoms, 128 k-points, 1,024-point k-mesh for the density of states): 11 s on 16 vCPUs (AMD EPYC).", "Together these used 13 vCPU-minutes."]}}